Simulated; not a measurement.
{"formula": "CaAgSF", "space_group": "P4/nmm", "property": "elastic stiffness", "method": {"name": "r²SCAN, from the stresses under strains of about 1% with the atoms relaxed, at 0 K", "program": "dft", "known_error": "In our tests of r²SCAN on semiconductors and insulators without moments, the bulk modulus was typically 6% from the measured one (167 crystals), and the shear modulus 4%, mostly too high (57)."}, "notes": ["The constants are the independent ones, in Voigt's notation, with x along a and y in the plane of a and b.", "The first three moduli are a polycrystal's, as Hill's means of Reuss's and Voigt's bounds, and they give the sound speeds and the Debye temperature. The hydrostatic bulk modulus is a single crystal's, in the limit of zero pressure. The minimum conductivity is Cahill's estimate of what vibrations alone would carry in the same solid fully disordered, at high temperature, and isn't the crystal's.", "An elastically stable crystal can still have unstable vibrations.", "The remaining notes are on the crystal's structure and ground state.", "r²SCAN puts Cu's and Ag's filled d levels too high, so such a compound's gap is typically 0.6 to 1.1 eV too narrow, and can close."], "structure": {"origin_choice": 2, "cell": {"a": 3.913, "c": 8.941}, "sites": [["Ag", "2a", 0.75, 0.25, 0], ["Ca", "2c", 0.25, 0.25, 0.3554], ["S", "2c", 0.25, 0.25, 0.7931], ["F", "2b", 0.75, 0.25, 0.5]], "relaxed_in": "r²SCAN", "starting_structure": "a calculated one from the Alexandria database"}, "values": {"bulk_modulus_GPa": 72.4, "shear_modulus_GPa": 33.0, "young_modulus_GPa": 85.9, "poisson_ratio": 0.3, "elastically_stable": true, "elastic_constants_GPa": {"C11": 130, "C12": 51.8, "C13": 49.5, "C33": 97.0, "C44": 29.4, "C66": 38.9}, "density_g_per_cm3": 4.83, "hydrostatic_bulk_modulus_GPa": 71.6, "bulk_modulus_bounds_GPa": [71.6, 73.3], "shear_modulus_bounds_GPa": [32.6, 33.3], "universal_anisotropy_index": 0.14, "bulk_over_shear_modulus": 2.2, "young_moduli_along_x_y_z_GPa": [98.4, 98.4, 70.1], "linear_compressibilities_along_x_y_z_per_TPa": [3.72, 3.72, 6.51], "longitudinal_sound_speed_km_per_s": 4.91, "transverse_sound_speed_km_per_s": 2.61, "mean_sound_speed_km_per_s": 2.92, "debye_temperature_K": 337, "minimum_lattice_thermal_conductivity_W_per_m_K": 0.85}, "ground_state": {"method": "r²SCAN", "program": "dft", "energy_above_hull_meV_per_atom": 39, "magnetic_order": "none"}, "run_times": {"this_property": ["r²SCAN relaxation in a fixed cell for the elastic constants, 5 runs (8 atoms, 128 k-points): from 9 s (1 step) to 22 s (5 steps) on 4 vCPUs (AMD EPYC), summing to 82 s."]}}